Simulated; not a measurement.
{"formula": "ZnSO4·H2O", "space_group": "C2/c", "property": "band gap under pressure", "method": {"name": "r²SCAN, from cells of slightly less and more volume with the shape and atoms relaxed, at 0 K", "program": "dft", "known_error": "In our tests of r²SCAN on nine mostly stiff crystals without moments, the gap's dE/d ln V was on average 1.0 eV from the measured one and its dE/dP 7 meV per GPa, though a soft crystal's error per GPa can be many times that."}, "notes": ["The remaining notes are on the crystal's structure and ground state.", "The gap in r²SCAN is typically 20 to 30% too narrow, by our tests."], "values": {"gap_slope_with_pressure_meV_per_GPa": 75.4, "gap_slope_with_log_volume_eV": -4.27, "least_direct_gap_slope_with_log_volume_eV": -4.27, "hydrostatic_bulk_modulus_GPa": 56.6}, "structure": {"cell": {"a": 6.822, "b": 7.713, "c": 7.497, "beta": 116.1}, "sites": [["Zn", "4c", 0.25, 0.25, 0], ["H", "8f", 0.0878, 0.0415, 0.7056], ["S", "4e", 0, 0.4103, 0.25], ["O", "4e", 0, 0.8837, 0.25], ["O", "8f", 0.0179, 0.3016, 0.0968], ["O", "8f", 0.1975, 0.4771, 0.8408]], "relaxed_in": "r²SCAN", "starting_structure": "a measured one from the Crystallography Open Database"}, "ground_state": {"method": "r²SCAN", "program": "dft", "energy_above_hull_meV_per_atom": 0, "band_gap_eV": 5.25, "magnetic_order": "none"}, "notes_on_the_results": {"notes": ["With 2% less and more volume (steps of 0.02 in ln V), and the shape and atoms relaxed, the pressure changes by +1.19 and −1.07 GPa, which is a bulk modulus of 56.6 GPa. Each 1% of volume changes a by 0.13%, b by 0.38% and c by 0.30%, and the angles too.", "The r²SCAN gap changes by +84 meV when squeezed and by −87 meV when stretched, so dE/d ln V is −4.27 eV and dE/dP is 75.4 meV per GPa.", "The gap stays direct, so the least direct gap has nearly the same slope."]}, "run_times": {"this_property": ["r²SCAN relaxation in a fixed cell, 9 runs (18 atoms, 243 k-points): from 9 s (2 steps) to 28 s (6 steps) on 16 vCPUs (AMD EPYC), summing to 2.6 min.", "r²SCAN single point with band energies, 2 runs (18 atoms, 63 k-points, bands at 44 k-points): 11 s each on 4 vCPUs (AMD EPYC).", "r²SCAN single point with band energies (18 atoms, 63 k-points, bands at 76 k-points): 7 s on 16 vCPUs (AMD EPYC).", "Together these used 45 vCPU-minutes."]}}